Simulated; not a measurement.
{"formula": "RbYbBr3", "space_group": "Pnma", "property": "Bader charges", "method": {"name": "r²SCAN+rVV10, with Bader's analysis of the density", "program": "our DFT code", "known_error": "In our tests on over 100 crystals, our DFT code's and VASP's mean charges of an element differed by 0.01 e in the median, and by about 0.3 e at most, in perchlorates, where our DFT code's match a calculation with all the electrons."}, "notes": ["A Bader charge is not an oxidation state: in a salt it's usually smaller, and in an alloy it also counts how the atoms share the space.", "Our own script averages the atoms' charges, and gives any maximum of the density on a bond between two like atoms of a non-metal or metalloid to those atoms.", "The values leave out spin–orbit coupling.", "The remaining notes are on the crystal's structure and ground state.", "r²SCAN binds trivalent Yb too weakly, by about 0.6 eV for each Yb atom beyond its usual error, and divalent YbCl₂ by 0.4, in our tests against measurement.", "r²SCAN puts ytterbium's filled 4f states too high, so the real gap may be much wider than r²SCAN's.", "With spin–orbit coupling a gap in r²SCAN+rVV10 is usually too narrow, so it needn't be nearer the real one than the gap without."], "caution": "The crystal's structure or ground state is in some doubt; see the notes after the results.", "values": {"mean_charges_e": {"Rb": 0.85, "Yb": 1.54, "Br": -0.8}, "mean_basin_volumes_Å3": {"Rb": 29.0, "Yb": 16.9, "Br": 41.2}}, "structure": {"cell": {"a": 8.016, "b": 11.112, "c": 7.632}, "sites": [["Rb", "4c", 0.0715, 0.25, 0.4767], ["Yb", "4a", 0, 0, 0], ["Br", "4c", 0.4871, 0.25, 0.5842], ["Br", "8d", 0.198, 0.5422, 0.6931]], "relaxed_in": "r²SCAN+rVV10", "starting_structure": "a calculated one from the Materials Project"}, "ground_state": {"method": "r²SCAN+rVV10", "program": "our DFT code", "energy_above_hull_meV_per_atom": 9, "magnetic_order": "none"}, "notes_on_the_results": {"notes": ["The remaining notes are on the crystal's structure and ground state.", "The crystal lies 9 meV per atom above another structure of this formula, one from Alexandria in space group Cmcm."]}, "run_times": {"this_property": ["Our DFT code, r²SCAN+rVV10 single point with Bader charges (20 atoms, 72 k-points): 21 s on 16 vCPUs (AMD EPYC)."]}}